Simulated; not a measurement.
{"formula": "AgZnSn", "space_group": "I4/mmm", "property": "relaxed structure and formation energy", "method": {"name": "r²SCAN", "program": "dft", "known_error": "On alloys and other crystals with few anions or none in our tests, it missed measured formation enthalpies by 0.05 eV per atom and volumes by 1.5% on average. Its competing phases and elements may have used any of our builds. Put on one zero, their energies agreed within 0.13 meV per atom in nine of ten, but about one magnetic run in fifty ended in another state."}, "notes": ["A learned potential took the relaxation's first steps, and DFT finished it. No distortion of lower symmetry was looked for, except any that an order of spins or orbitals brings, so the crystal may be unstable against one.", "The values with spin–orbit coupling rest on a further run, with no atom moved. All the others leave it out.", "The hull is built from a list of measured and predicted phases of these elements, in the same method. Most of those were relaxed by a learned potential and then loosely by DFT, which in a few left the potential's cell as it was.", "In our tests the cohesive energies of 22 transition metals missed by 0.4 eV per atom on average, and a compound carries its elements' errors in proportion.", "The states at the Fermi level are averaged over about 0.1 eV.", "The formation energy is relative to fcc Ag, hcp Zn and grey Sn.", "Our list of phases has no other structure of this formula, so none was compared.", "r²SCAN puts grey tin, the reference for Sn, about 0.1 eV per atom too far below white tin, the metal (against the real difference in Mehl et al., arXiv:2010.07168). So a metal's formation energy can be about 0.1 eV too high for each Sn atom, as our fit to measured intermetallics also finds, with a wide scatter. That changes its energy above the hull only where elemental Sn is a competing phase."], "structure": {"cell": {"a": 3.09, "c": 24.876}, "sites": [["Ag", "4e", 0, 0, 0.1557], ["Zn", "4e", 0, 0, 0.2794], ["Sn", "4e", 0, 0, 0.4334]], "relaxed_in": "r²SCAN", "before_relaxation": {"source": "a calculated one from the Alexandria database", "space_group": "I4/mmm", "cell": {"a": 3.158, "c": 24.651}, "sites": [["Ag", "4e", 0, 0, 0.1553], ["Zn", "4e", 0, 0, 0.2794], ["Sn", "4e", 0, 0, 0.4328]]}}, "values": {"formation_energy_eV_per_atom": 0.073, "energy_above_hull_meV_per_atom": 106, "cohesive_energy_eV_per_atom": 2.46, "band_gap_eV": 0.0, "states_at_fermi_level_per_eV_per_atom": 0.26, "unenhanced_sommerfeld_coefficient_mJ_per_K2_per_mol_of_atoms": 0.62, "density_g_per_cm3": 8.17, "volume_Å3_per_atom": 19.79, "magnetic_order": "none", "formation_energy_with_spin_orbit_eV_per_atom": 0.075, "band_gap_with_spin_orbit_eV": 0.0, "states_at_fermi_level_with_spin_orbit_per_eV_per_atom": 0.27, "dimensions_of_bonding": 3, "is_polar": false, "nearest_neighbours_Å": {"Zn–Zn": 2.63, "Ag–Zn": 2.72, "Sn–Sn": 3.09}, "neighbours": {"Ag": "5 Zn (4 at 2.72 and 1 at 3.08 Å), 4 Ag at 3.09 Å and 4 Sn at 3.11 Å", "Zn": "8 Zn (4 at 2.63 and 4 at 3.09 Å) and 5 Ag (4 at 2.72 and 1 at 3.08 Å)", "Sn": "5 Sn (4 at 3.09 and 1 at 3.31 Å) and 4 Ag at 3.11 Å"}, "shortest_distances_of_other_pairs_Å": {"Zn–Sn": 3.83}, "lowest_mixture_of_other_formulas": [{"formula": "Ag6Zn7", "space_group": "R-3m", "share_of_atoms": 0.542, "formation_energy_eV_per_atom": -0.052, "structure_is_from": "Alexandria"}, {"formula": "Sn", "share_of_atoms": 0.333}, {"formula": "Ag2Zn", "space_group": "P-62m", "share_of_atoms": 0.125, "formation_energy_eV_per_atom": -0.038, "structure_is_from": "Alexandria"}], "energy_above_that_mixture_meV_per_atom": 106}, "notes_on_the_results": {"notes": ["No lower state came from starting with parallel spins."]}, "run_times": {"relaxation_and_ground_state": ["The learned potential PET-MAD, first guess at the structure, which DFT may not use (6 atoms): 9 s on 4 vCPUs (AMD EPYC).", "r²SCAN single point, 4 runs (6 atoms): from 5 s (256 k-points, light settings) to 9 s (256 k-points, spin-polarised, light settings) on 4 vCPUs (AMD EPYC), summing to 31 s.", "r²SCAN relaxation, 2 runs (6 atoms): 17 s (324 k-points, 8 steps) and 37 s (288 k-points, 13 steps) on 4 vCPUs (Intel Xeon).", "r²SCAN relaxation (6 atoms, 784 k-points, 9 steps): 15 s on 16 vCPUs (AMD EPYC).", "r²SCAN single point with band energies (6 atoms, 400 k-points, bands at 198 k-points): 16 s on 4 vCPUs (AMD EPYC).", "r²SCAN single point with density of states (6 atoms, 200 k-points, 1,600-point k-mesh for the density of states): 29 s on 4 vCPUs (Intel Xeon).", "r²SCAN+SOC single point with density of states (6 atoms, 200 k-points, 1,600-point k-mesh for the density of states): 17 s on 16 vCPUs (AMD EPYC).", "Together these used 18 vCPU-minutes."]}}